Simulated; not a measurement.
{"material": "amorphous Ti₃₇Si₃₃Nb₃₀ oxide", "nominal_atomic_percent": {"Nb": 9.52, "O": 68.25, "Si": 10.48, "Ti": 11.75}, "how_its_cells_were_made": "The learned potential PET-MAD-S 1.6 cooled 6 melts of about 102 atoms (starting temperature 3900 to 4200 K) at 86 to 92 K/ps, with its pressure corrected to DFT's, to 45% of their starting temperature, and then to 300 K in a few ps. VASP, in r²SCAN+rVV10 without spin, then relaxed each glass's atoms and volume at 0 K. Springs kept the hot anions from pairing. So fast a quench leaves more disorder than a real glass has, and the composition may really crystallise or unmix.", "cell": "Number 3 of 6. One cell's values scatter about the glass's.", "atoms_in_the_cell": {"Nb": 10, "O": 71, "Si": 11, "Ti": 12}, "structure": {"method": "A learned potential's quench, last relaxed in r²SCAN+rVV10 by our DFT code.", "cubic_cell_side_angstrom": 11.36, "positions_angstrom": {"Nb": [[11.23, 11.24, 4.15], [8.03, 8.12, 7.09], [0.14, 1.05, 9.39], [7.5, 0.62, 1.34], [7.79, 4.12, 2.85], [9.43, 7.6, 10.58], [2.55, 0.68, 2.38], [0.37, 5.09, 0.62], [5.05, 3.78, 9.65], [1.84, 5.15, 8.62]], "O": [[6.61, 2.54, 1.84], [6.16, 0.19, 2.77], [1.71, 10.42, 3.94], [7.35, 7.8, 0.03], [1.96, 5.23, 3.7], [9.41, 0.87, 8.77], [5.36, 9.2, 1.14], [2.13, 6.25, 6.65], [9.84, 8.58, 0.55], [4.02, 3.75, 2.9], [7.16, 0.8, 10.94], [9.18, 9.55, 6.7], [4.41, 10.79, 7.81], [0.99, 4.6, 10.2], [10.9, 3.68, 1.39], [8.2, 8.27, 8.92], [3.63, 1.53, 1.11], [11.19, 10.54, 8.62], [4.79, 3.92, 0.17], [4.15, 10.74, 10.68], [2.5, 8.38, 5.47], [3.06, 10.36, 1.63], [4.75, 5.31, 6.21], [0.02, 11.25, 6.07], [7.79, 10.11, 1.32], [6.93, 11.24, 8.32], [0.63, 0.33, 2.1], [11.23, 1.49, 11.09], [0.32, 6.44, 2.01], [9.4, 6.7, 6.81], [2.0, 0.84, 9.32], [5.34, 8.53, 9.6], [4.81, 1.85, 9.43], [5.1, 7.32, 4.56], [10.99, 8.09, 9.5], [7.69, 7.07, 5.06], [9.66, 3.74, 6.45], [3.67, 0.98, 3.85], [2.28, 7.89, 3.03], [0.4, 7.04, 4.7], [2.4, 6.72, 9.32], [10.0, 10.12, 3.77], [10.6, 1.68, 3.7], [8.0, 5.91, 9.92], [6.66, 6.6, 7.66], [7.39, 2.27, 7.49], [3.22, 8.35, 11.2], [9.63, 3.74, 9.21], [6.56, 5.47, 3.23], [9.21, 4.97, 3.79], [8.32, 4.35, 1.09], [1.67, 2.57, 2.73], [5.92, 4.08, 8.05], [0.1, 2.41, 8.03], [5.91, 0.17, 5.79], [7.35, 4.64, 6.0], [7.11, 3.21, 10.08], [3.31, 4.02, 8.75], [0.16, 4.99, 7.7], [4.14, 7.75, 7.54], [2.09, 9.34, 8.89], [0.42, 8.37, 7.08], [10.18, 5.89, 11.14], [9.0, 0.9, 5.93], [5.23, 5.81, 9.89], [7.68, 2.72, 4.18], [6.45, 9.18, 6.77], [2.15, 4.63, 1.21], [6.99, 8.0, 2.7], [4.21, 9.68, 4.03], [9.17, 1.38, 1.56]], "Si": [[6.15, 5.21, 6.96], [10.52, 3.74, 7.87], [3.96, 9.61, 0.49], [2.7, 9.13, 4.0], [6.51, 7.01, 3.88], [1.23, 6.65, 3.31], [6.9, 8.75, 1.27], [2.43, 4.03, 2.69], [0.53, 9.05, 8.57], [1.22, 7.46, 6.05], [5.91, 10.67, 7.18]], "Ti": [[8.47, 4.36, 10.53], [8.88, 5.57, 5.53], [3.96, 6.95, 6.05], [6.41, 7.11, 9.68], [3.5, 8.22, 9.36], [9.87, 11.16, 7.07], [4.85, 2.85, 1.56], [7.63, 1.38, 9.07], [10.93, 1.87, 1.94], [5.13, 11.25, 4.16], [3.79, 0.37, 9.26], [8.23, 2.53, 5.93]]}}, "density": {"method": "The volume that VASP's r²SCAN+rVV10 gave after the learned potential's quench.", "known_error": "It was 4% from the measured density (root mean square) in 45 oxide glasses and dense films.", "g_per_cm3": 3.34}, "thermal_conductivity": {"method": "Calculated by the harmonic theory of Allen and Feldman, in r²SCAN+rVV10 without spin, by our plane-wave PAW DFT code. That relaxed the cell's atoms again at its volume, to 0.003 eV/Å, and found its force constants by perturbation theory, at 500 eV and Γ. They were interpolated to 4×4×4 wavevectors, with the long-ranged forces of the Born charges. A mode's diffusivity sums its couplings to the others by the heat flux, and we gave that sum's delta function a Gaussian's standard deviation of 1.2 meV, which is four spacings of the lower half of the modes. The modes have Bose–Einstein statistics, and the structure is frozen at every temperature. Anharmonicity, the long free paths of sound waves, any electrons' heat and a film's interfaces are left out.", "known_error": "It usually reads low, and it failed its check on films. For about 55 bulk oxide glasses at room temperature, it gave a median 0.8 of the measured value, and 0.65 to 1.1 for eight in ten. About a quarter of those were measured as diffusivities, which we multiplied by our own heat capacities. For 19 oxide and nitride films the median was 0.8 too, but that range was 0.5 to 1.6, and it predicted the changes between one laboratory's films no better than assuming none. In–Zn and In–Ga–Zn oxides read 0.45 to 0.75, and no oxide of Hf or Zr could be checked. Other temperatures are nearly unchecked, and the cold values can be much lower still, as Si₃N₄'s was at 100 K.", "at_300_k_w_per_m_k": 0.823, "along_x_y_and_z_at_300_k_w_per_m_k": [0.803, 0.831, 0.836], "by_temperature_w_per_m_k": {"100 K": 0.425, "150 K": 0.578, "200 K": 0.684, "250 K": 0.763, "300 K": 0.823, "400 K": 0.906, "500 K": 0.956, "600 K": 0.989}}, "dielectric_response": {"method": "Perturbation theory in r²SCAN+rVV10 by our DFT code, on a shifted 2×2×2 mesh, with the ions' part from the harmonic modes at Γ. One soft mode can dominate that part in a cell.", "known_error": "These weren't themselves checked against measurements. In 356 oxide cells both constants were a median 2% above those of a method in VASP, whose static constant erred by about 25% against measured oxides. That one was 1.6 to 1.8 times too high for five of nine films with much La or Zr, and only 0.4 to 0.6 of the four highest measured constants, those of Nb₂O₅, SrTa₂O₆, LaLuO₃ and a bismuth borate.", "electronic_dielectric_constant": 3.68, "static_dielectric_constant": 13.8, "mean_born_charges_e": {"Nb": 5.63, "O": -2.19, "Si": 3.85, "Ti": 4.75}}, "run_times": ["r²SCAN+rVV10 relaxation, perturbation theory with a field and Allen–Feldman sums in our DFT code (104 atoms): 564 s on 16 vCPUs (AMD EPYC)."]}